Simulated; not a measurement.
{"formula": "Mg4Pd2Ag3", "space_group": "P-3m1", "property": "orbital make-up of the electronic states", "method": {"name": "r²SCAN, with Löwdin's projections of the states", "program": "our DFT code", "known_error": "In our tests on 61 crystals, our DFT code and VASP agreed within 0.05 eV on a centre and 1 point on a share nine times in ten, but another choice of orbitals often changes a share by 10 to 60% of itself, and typically moves a centre by 0.1 eV, or by 0.3 for an early metal's d and 0.7 for a metal's p."}, "notes": ["Our DFT code projects the states on free atoms' orbitals, made orthogonal by Löwdin's method, and our own script averages over energy, so counts and shares are approximate.", "A shell's centre is the mean energy of the middle 80% of its filled states, over all its element's atoms, and its marks are the means around their 10% and 90% points. Its count includes its share of the bonds, so a formally empty shell has one too.", "Energies are from the Fermi level, and states are counted down to −12 eV. A shell may have gaps between its marks, so its centre is a mean and needn't be a level. Weight in a distant band can pull a mark far out, and the centre too.", "Densities of states are of both spins, and are converged to about 5%, except beside narrow peaks and in dips. Those at the Fermi level are averaged over about 0.1 eV, so beside a steep edge they take in its tail."], "caution": "Some of these results are doubtful; see the notes after them.", "values": {"filled_shells": {"Pd 4d": {"electrons_per_atom": 9.7, "centre_eV": -2.96, "lower_mark_eV": -4.3, "upper_mark_eV": -2.1}, "Ag 4d": {"electrons_per_atom": 9.9, "centre_eV": -5.29, "lower_mark_eV": -6.0, "upper_mark_eV": -3.9}}, "states_at_the_fermi_level_per_eV_per_atom": 0.33, "mean_states_per_eV_per_atom_in_ranges_from_the_fermi_level": {"−1.5 to 0 eV": 0.3, "−0.3 to 0 eV": 0.35, "0 to 0.3 eV": 0.32, "0 to 1.5 eV": 0.28}, "shares_at_the_fermi_level_percent": {"Pd 4d": 11, "Ag 4d": 4, "the rest": 85}, "states_at_the_fermi_level_per_eV_per_atom_of_its_element": {"Pd 4d": 0.16, "Ag 4d": 0.035}}, "structure": {"cell": {"a": 4.529, "c": 8.568}, "sites": [["Mg", "2c", 0, 0, 0.3229], ["Mg", "2d", "1/3", "2/3", 0.1103], ["Pd", "2d", "1/3", "2/3", 0.7829], ["Ag", "1a", 0, 0, 0], ["Ag", "2d", "1/3", "2/3", 0.4435]], "relaxed_in": "r²SCAN", "starting_structure": "a calculated one from the Alexandria database"}, "ground_state": {"method": "r²SCAN", "program": "our DFT code", "energy_above_hull_meV_per_atom": 38, "magnetic_order": "none"}, "notes_on_the_results": {"notes": ["Within 1.5 eV of the Fermi level the density of states, per eV and atom and averaged over about 0.1 eV, is highest (0.35) at −0.15 eV. Within 1.5 eV of the Fermi level it is lowest (0.22) at +1.35 eV.", "The rest of the states lies in shells that aren't named, such as most elements' outer s, or in no orbital, as between the atoms. At the Fermi level it is so large that the named shells are a poor description. Most metals' empty p shells aren't projected on, so their neighbours' counts and shares take in part of that weight."]}, "run_times": {"this_property": ["Our DFT code, r²SCAN single point with density of states (9 atoms, 324 k-points, 2,312-point k-mesh for the density of states): 20 s on 16 vCPUs (AMD EPYC)."]}}